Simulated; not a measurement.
{"formula": "C5H10N2O8Zn", "space_group": "P-1", "property": "Bader charges", "method": {"name": "r²SCAN+rVV10, with Bader's analysis of the density", "program": "our DFT code", "known_error": "In our tests on over 100 crystals, our DFT code's and VASP's mean charges of an element differed by 0.01 e in the median, and by about 0.3 e at most, in perchlorates, where our DFT code's match a calculation with all the electrons."}, "notes": ["Sites are numbered by element in the order of the structure's list, and are given only where an element's atoms differ by 0.05 e or more.", "A Bader charge is not an oxidation state: in a salt it's usually smaller, and in an alloy it also counts how the atoms share the space.", "Our own script averages the atoms' charges, and gives any maximum of the density on a bond between two like atoms of a non-metal or metalloid to those atoms.", "The remaining notes are on the crystal's structure and ground state.", "In a crystal of molecules, the gap in r²SCAN+rVV10 was typically 35 to 45% narrower than by G₀W₀ in our tests."], "values": {"mean_charges_e": {"N": -0.78, "H": 0.58, "Zn": 1.44, "C": 0.88, "O": -1.26}, "charges_of_unlike_sites_e": {"N1": -0.73, "N2": -0.82, "H1": 0.64, "H2": 0.63, "H3": 0.64, "H4": 0.16, "H5": 0.63, "H6": 0.65, "H7": 0.63, "H8": 0.55, "H9": 0.64, "H10": 0.64, "C1": 0.47, "C2": 0.43, "C3": 0.0, "C4": 1.77, "C5": 1.73}, "mean_basin_volumes_Å3": {"N": 12.7, "H": 2.2, "Zn": 8.9, "C": 8.1, "O": 17.2}}, "structure": {"cell": {"a": 6.071, "b": 7.546, "c": 10.811, "alpha": 86.37, "beta": 80.17, "gamma": 78.97}, "sites": [["N", "2i", 0.1368, 0.2159, 0.3369], ["N", "2i", 0.2367, 0.1577, 0.4351], ["H", "2i", 0.1069, 0.9249, 0.1441], ["H", "2i", 0.1843, 0.257, 0.8913], ["H", "2i", 0.1711, 0.6018, 0.1957], ["H", "2i", 0.2569, 0.6402, 0.4236], ["H", "2i", 0.2346, 0.4428, 0.9175], ["H", "2i", 0.2823, 0.9474, 0.0188], ["H", "2i", 0.3218, 0.7638, 0.8719], ["H", "2i", 0.3986, 0.0827, 0.4208], ["H", "2i", 0.4108, 0.4994, 0.2195], ["H", "2i", 0.3963, 0.9376, 0.8056], ["Zn", "2i", 0.2241, 0.2592, 0.1365], ["C", "2i", 0.0724, 0.6963, 0.6168], ["C", "2i", 0.0984, 0.2052, 0.5447], ["C", "2i", 0.1055, 0.6993, 0.4856], ["C", "2i", 0.1749, 0.1517, 0.6665], ["C", "2i", 0.2234, 0.6176, 0.7076], ["O", "2i", 0.0481, 0.2175, 0.7645], ["O", "2i", 0.136, 0.6402, 0.8245], ["O", "2i", 0.1894, 0.0094, 0.0923], ["O", "2i", 0.2544, 0.3169, 0.9479], ["O", "2i", 0.299, 0.5087, 0.1612], ["O", "2i", 0.3589, 0.0424, 0.6665], ["O", "2i", 0.4203, 0.5405, 0.6699], ["O", "2i", 0.4208, 0.8511, 0.8775]], "relaxed_in": "r²SCAN+rVV10", "starting_structure": "a measured one from the Crystallography Open Database"}, "ground_state": {"method": "r²SCAN+rVV10", "program": "our DFT code", "energy_above_hull_meV_per_atom": 120, "magnetic_order": "none"}, "notes_on_the_results": {"notes": ["The basins leave out 2% of the cell, where the density is under 0.001 electrons per bohr³."]}, "run_times": {"this_property": ["Our DFT code, r²SCAN+rVV10 single point with Bader charges (52 atoms, 90 k-points): 37 s on 16 vCPUs (Intel Xeon)."]}}